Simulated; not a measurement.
{"formula": "Ca2ZnAs2", "space_group": "Cmc2_1", "property": "Pockels effect", "method": {"name": "r²SCAN perturbation theory for χ⁽²⁾, the Raman tensors, the Born charges and the vibrations at Γ, in a clamped cell at 0 K and at low optical frequency", "program": "Our DFT code, with our own scripts for combining those by Veithen, Gonze and Ghosez's formula", "known_error": "In our tests on three crystals whose gaps in r²SCAN are under 1.5 eV, CdSe's r was 0.9 times the measured one, GaAs's 1.4 times, and CuCl's had the wrong sign."}, "notes": ["r is in Voigt's notation, with x, y and z along a, b and c. Symmetry gives the entries that aren't listed, and all change sign in the inverted crystal.", "Each largest value is over all polarisations of the light and directions of the field. The field's sense, which isn't given, is the one that makes r positive, and its parts' signs follow that.", "A field E changes the refractive index n by −n³rE/2.", "The remaining notes are on the crystal's structure and ground state.", "The gap in r²SCAN is typically 20 to 30% too narrow, by our tests."], "caution": "The crystal's structure or ground state is in some doubt; see the notes after the results.", "structure": {"cell": {"a": 4.188, "b": 15.888, "c": 7.13}, "sites": [["Ca", "4a", 0, 0.0303, 0], ["Ca", "4a", 0, 0.2037, 0.3334], ["Zn", "4a", 0, 0.4063, 0.1542], ["As", "4a", 0, 0.1706, 0.7426], ["As", "4a", 0, 0.4361, 0.7914]], "relaxed_in": "r²SCAN", "starting_structure": "a calculated one, made by putting other elements into a structure from the Materials Project or the Crystallography Open Database and relaxing it with the learned potential PET-OMat"}, "values": {"largest_r_pm_per_V": 1.08, "largest_n3r_pm_per_V": 29.8, "largest_n3r_over_the_permittivity_along_the_field_pm_per_V": 1.79, "of_the_largest_r": {"light_polarised": "along c", "field": "along c", "electrons_part_pm_per_V": 1.44, "ions_part_pm_per_V": -0.36, "clamped_permittivity_along_the_field": 16.7, "vibrations_that_give_most": [{"frequency_cm-1": 200, "part_pm_per_V": -0.76, "kinetic_energy": "72% on Ca and 28% on As"}, {"frequency_cm-1": 130, "part_pm_per_V": 0.73, "kinetic_energy": "57% on Ca and 33% on As"}, {"frequency_cm-1": 85, "part_pm_per_V": -0.31, "kinetic_energy": "53% on Zn and 38% on As"}]}, "r_pm_per_V": {"r33": 1.08, "r23": 0.72, "r51": -0.26, "r13": 0.2, "r42": -0.15}, "electrons_parts_pm_per_V": {"r33": 1.44, "r23": 0.23, "r51": -0.17, "r13": -0.16, "r42": 0.23}, "ions_parts_pm_per_V": {"r33": -0.36, "r23": 0.49, "r51": -0.1, "r13": 0.37, "r42": -0.38}, "refractive_indices_for_light_polarised": {"along a": 3.056, "along b": 3.019, "along c": 3.019}}, "ground_state": {"method": "r²SCAN", "program": "our DFT code", "energy_above_hull_meV_per_atom": 0, "magnetic_order": "none"}, "notes_on_the_results": {"notes": ["The electrons' response keeps r²SCAN's own gap, which is about 1.2 eV on its k-mesh, though a mesh can miss the band edges. The cell is clamped, as above its acoustic resonances, so the part that a piezoelectric strain adds is left out.", "The product n³r is largest for about the same light and field as r.", "The ratio of n³r to the clamped permittivity along the field is largest for about the same light and field as r.", "The remaining notes are on the crystal's structure and ground state.", "Only estimates put some other structures of this formula higher, so one may still be lower. They rest partly on a stored DFT result in ABINIT's r²SCAN, shifted by a fit to the scale of our DFT code's r²SCAN, and partly on a structure that a learned potential relaxed, and DFT didn't."]}, "run_times": {"this_property": ["Our DFT code, r²SCAN DFPT Raman tensors and χ⁽²⁾ with their ground state (10 atoms, 48 k-points, 750-point k-mesh for the density and further k-points of its own for the field's response): 6.9 min on 16 vCPUs (AMD EPYC).", "Our DFT code, r²SCAN DFPT Γ-point phonons, permittivity and Born charges with their ground state (10 atoms, 135 k-points, 450-point k-mesh for the density and further k-points of its own for the field's response): 2.3 min on 16 vCPUs (AMD EPYC).", "Together these used 2.5 vCPU-hours."]}}